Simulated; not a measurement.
{"formula": "Ba2AuGaN", "space_group": "P2_1/m", "property": "band gap", "method": {"name": "HSE06, without phonons or spin–orbit coupling, but for the values that name the coupling", "program": "dft", "known_error": "In our tests HSE06 closed several narrow gaps, of up to 0.3 eV, and an optical one of 0.75 eV. A zero can also be false where the real crystal has a lower symmetry."}, "notes": ["The calculation keeps the crystal's symmetry, so it could miss a gap that needs orbitals or charges to order, or atoms to pair."], "structure": {"cell": {"a": 7.347, "b": 4.368, "c": 8.726, "beta": 110.56}, "sites": [["Ba", "2e", 0.1698, 0.25, 0.3835], ["Ba", "2e", 0.2099, 0.25, 0.9605], ["Au", "2e", 0.648, 0.25, 0.3042], ["Ga", "2e", 0.5546, 0.25, 0.7156], ["N", "2e", 0.8233, 0.25, 0.8352]], "relaxed_in": "r²SCAN+rVV10", "starting_structure": "a calculated one from the Alexandria database"}, "values": {"band_gap_eV": 0.0, "band_gap_with_spin_orbit_eV": 0.0}, "ground_state": {"method": "r²SCAN+rVV10", "program": "dft", "energy_above_hull_meV_per_atom": 57, "band_gap_eV": 0.0, "band_gap_with_spin_orbit_eV": 0.0, "magnetic_order": "none"}, "notes_on_the_results": {"notes": ["When HSE06 is made self-consistent with spin–orbit coupling, there is still no gap."]}, "run_times": {"this_property": ["HSE06 single point with band energies (10 atoms, 60 k-points, bands at 10 k-points): 30 s on 16 vCPUs (AMD EPYC).", "r²SCAN+SOC single point with band energies (10 atoms, 120 k-points, with a search for the band edges over many further k-points): 21 s on 16 vCPUs (AMD EPYC).", "HSE06+SOC single point with band energies (10 atoms, 60 k-points, bands at 1 k-point): 2.2 min on 32 vCPUs (AMD EPYC).", "r²SCAN single point (10 atoms, 36 k-points): 9 s on 4 vCPUs (AMD EPYC).", "r²SCAN single point (10 atoms, 360 k-points): 14 s on 16 vCPUs (AMD EPYC).", "r²SCAN single point with band energies (10 atoms, 180 k-points, bands at 252 k-points): 18 s on 16 vCPUs (AMD EPYC).", "Together these used 92 vCPU-minutes."]}}